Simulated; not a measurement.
{"formula": "Rb2Pd3Se4", "space_group": "Fmmm", "property": "effective masses", "method": {"name": "r²SCAN+rVV10 without spin–orbit coupling or phonons, as the bare bands' conductivity masses, averaged over each edge's carriers at 300 K", "program": "The DFT code and BoltzTraP2 26.3.1", "known_error": "In our tests against HSE06 with spin–orbit coupling, r²SCAN's mean masses were 8% off for the electrons of 12 semiconductors and 13% off for the holes of nine, which were mostly too light."}, "notes": ["A carrier's mass is the harmonic mean over directions.", "The distance to the next band is the least at one k-point, among the states within 0.1 eV of the edge.", "Coordinates of k are in the reciprocal axes of the conventional cell."], "caution": "Some of these results are doubtful; see the notes after them.", "structure": {"cell": {"a": 6.386, "b": 10.987, "c": 13.496}, "sites": [["Rb", "8i", 0, 0, 0.3498], ["Pd", "4a", 0, 0, 0], ["Pd", "8e", 0.25, 0.25, 0], ["Se", "16m", 0, 0.167, 0.122]], "relaxed_in": "r²SCAN+rVV10", "starting_structure": "a calculated one from the Alexandria database"}, "values": {"electron_mass_mₑ": 0.76, "electron_masses_by_direction_mₑ": {"along a": 0.51, "along c": 0.75, "along b": 1.6}, "electron_density_of_states_mass_mₑ": 1.4, "effective_density_of_conduction_states_at_300_K_per_cm3": 4.4e+19, "conduction_bottom_at": "near k = (0.44, 0, 0.98)", "distance_to_the_next_conduction_band_eV": 0.51, "hole_mass_mₑ": 1.5, "hole_masses_by_direction_mₑ": {"along b": 1.1, "along c": 1.3, "along a": 4.3}, "hole_density_of_states_mass_mₑ": 2.5, "effective_density_of_valence_states_at_300_K_per_cm3": 9.9e+19, "valence_top_at": "zone-boundary point k = (0, 1, 1)", "distance_to_the_next_valence_band_eV": 0.26}, "ground_state": {"method": "r²SCAN+rVV10", "program": "dft", "energy_above_hull_meV_per_atom": 0, "magnetic_order": "none"}, "notes_on_the_results": {"notes": ["HSE06 puts the valence top near k = (0.67, 0, 0), so the holes' masses may differ from these.", "The remaining notes are on the crystal's structure and ground state.", "At its size, the gap in r²SCAN+rVV10 is typically 20 to 40% too narrow, by our tests, and can be under half the real one."]}, "run_times": {"this_property": ["r²SCAN+rVV10 single point with band energies, 5 runs (9 atoms, 5×5×5 k-mesh): from 8 s to 30 s (both of those: bands at 320 k-points) on 16 vCPUs, summing to 72 s.", "r²SCAN+rVV10 single point with band energies (9 atoms, 5×5×5 k-mesh, bands at 1 k-point): 21 s on 4 vCPUs (Intel Xeon).", "BoltzTraP2, band interpolation and Boltzmann transport (9 atoms, 4 bands, 517 irreducible k-points): 5 s on 4 vCPUs (AMD EPYC).", "Together these used 21 vCPU-minutes."]}}